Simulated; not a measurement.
{"formula": "Ag2AuIn", "space_group": "F-43m", "property": "orbital make-up of the electronic states", "method": {"name": "r²SCAN, with Löwdin's projections of the states", "program": "our DFT code", "known_error": "In our tests on 61 crystals, our DFT code and VASP agreed within 0.05 eV on a centre and 1 point on a share nine times in ten, but another choice of orbitals often changes a share by 10 to 60% of itself, and typically moves a centre by 0.1 eV, or by 0.3 for an early metal's d and 0.7 for a metal's p."}, "notes": ["Our DFT code projects the states on free atoms' orbitals, made orthogonal by Löwdin's method, and our own script averages over energy, so counts and shares are approximate.", "A shell's centre is the mean energy of the middle 80% of its filled states, over all its element's atoms, and its marks are the means around their 10% and 90% points. Its count includes its share of the bonds, so a formally empty shell has one too.", "Energies are from the Fermi level, and states are counted down to −12 eV, or −17 for In 5s and In 5p. A shell may have gaps between its marks, so its centre is a mean and needn't be a level. Weight in a distant band can pull a mark far out, and the centre too.", "Densities of states are of both spins, and are converged to about 5%, except beside narrow peaks and in dips. Those at the Fermi level are averaged over about 0.1 eV, so beside a steep edge they take in its tail.", "The rest of the states lies in shells that aren't named, such as most elements' outer s, or in no orbital, as between the atoms. Most metals' empty p shells aren't projected on, so their neighbours' counts and shares take in part of that weight.", "These states are calculated without spin–orbit coupling, which would split Au 5d and In 5p."], "structure": {"cell": {"a": 6.651}, "sites": [["Ag", "4a", 0, 0, 0], ["Ag", "4c", 0.25, 0.25, 0.25], ["Au", "4b", 0.5, 0.5, 0.5], ["In", "4d", 0.75, 0.75, 0.75]], "relaxed_in": "r²SCAN", "starting_structure": "a calculated one from the Open Quantum Materials Database"}, "values": {"filled_shells": {"Ag 4d": {"electrons_per_atom": 9.8, "centre_eV": -5.02, "lower_mark_eV": -6.2, "upper_mark_eV": -3.7}, "Au 5d": {"electrons_per_atom": 9.7, "centre_eV": -4.82, "lower_mark_eV": -6.2, "upper_mark_eV": -3.5}, "In 5s": {"electrons_per_atom": 1.4, "centre_eV": -6.13, "lower_mark_eV": -8.6, "upper_mark_eV": -1.2}, "In 5p": {"electrons_per_atom": 2.6, "centre_eV": -3.51, "lower_mark_eV": -6.8, "upper_mark_eV": -0.5}}, "states_at_the_fermi_level_per_eV_per_atom": 0.26, "mean_states_per_eV_per_atom_in_ranges_from_the_fermi_level": {"−1.5 to 0 eV": 0.29, "−0.3 to 0 eV": 0.27, "0 to 0.3 eV": 0.25, "0 to 1.5 eV": 0.22}, "shares_at_the_fermi_level_percent": {"In 5p": 44, "In 5s": 11, "Ag 4d": 9, "Au 5d": 8, "the rest": 28}, "states_at_the_fermi_level_per_eV_per_atom_of_its_element": {"Ag 4d": 0.047, "Au 5d": 0.078, "In 5s": 0.12, "In 5p": 0.46}}, "ground_state": {"method": "r²SCAN", "program": "our DFT code", "energy_above_hull_meV_per_atom": 36, "magnetic_order": "none"}, "notes_on_the_results": {"notes": ["Within 1.5 eV of the Fermi level the density of states, per eV and atom and averaged over about 0.1 eV, is highest (0.32) at −1.45 eV. Within 1.5 eV of the Fermi level it is lowest (0.19) at the upper end of that range.", "The remaining notes are on the crystal's structure and ground state.", "Another structure of this formula, one from Alexandria in space group Immm, lies 8 meV per atom below the crystal."]}, "run_times": {"this_property": ["Our DFT code, r²SCAN single point with density of states (4 atoms, 9×9×9 k-mesh, 17×17×17 k-mesh for the density of states): 34 s on 4 vCPUs (Intel Xeon)."]}}